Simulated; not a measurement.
{"formula": "CoPt4Cu", "space_group": "P4/mmm", "property": "magnetic ground state among collinear orders", "method": {"name": "r²SCAN", "program": "dft", "known_error": "On metals of V to Ni other than oxides and halides in our tests, it told rightly whether a magnet has a net moment or is an antiferromagnet in 82 of 96, made strong magnets' net moments 14% too large on average, and gave moments to 13 of 22 that have no magnetic order. Its competing phases and elements may have used any of our builds. Put on one zero, their energies agreed within 0.13 meV per atom in nine of ten, but about one magnetic run in fifty ended in another state."}, "notes": ["The moments are spins alone, and a site's is that within a sphere whose radius is about 0.4 of its atom's shortest bond.", "A label such as Pt1 counts that element's sites, in the structure's order.", "The values with spin–orbit coupling rest on a further run, with no atom moved and the spins started along c. All the others leave it out.", "r²SCAN puts the magnetic metals Cr, Fe and Co too low in energy beside many of their compounds, so one that has been made can seem unstable, most of all where that element is among its competing phases.", "Plain r²SCAN's moments in the antiferromagnetic metals that we tested were about right where the measured ones are large, but 1 to 2 μB too high where those are about 2 μB or less. Plain r²SCAN also gives moments, small or large, to many metals that have no magnetic order."], "caution": "Some of these results are doubtful; see the notes after them.", "structure": {"cell": {"a": 2.725, "c": 11.326}, "sites": [["Co", "1a", 0, 0, 0], ["Pt", "2g", 0, 0, 0.3406], ["Pt", "2h", 0.5, 0.5, 0.1574], ["Cu", "1d", 0.5, 0.5, 0.5]], "relaxed_in": "r²SCAN", "starting_structure": "a calculated one from the Alexandria database"}, "values": {"magnetic_order": "antiferromagnetic", "kind_of_order_is_decided_in_this_method": true, "net_moment_μB_per_formula_unit": 0.0, "site_moments_μB": {"Co": [2.26, -2.26], "Pt1": [0.09, -0.09], "Pt2": [0.34, -0.34]}, "with_spin_orbit": {"sizes_of_spin_moments_μB": {"Co": 2.22, "Pt": {"from": 0.07, "to": 0.3}}}, "without_it_on_the_same_k_points": {"sizes_of_spin_moments_μB": {"Co": 2.26, "Pt": {"from": 0.09, "to": 0.33}}}, "list_of_orders": [{"order": "parallel spins", "energy_meV_per_magnetic_atom": 0}, {"order": "the ground state's order (spins opposed in none of the Co–Co pairs at 2.73 Å and all at 11.33 Å)", "energy_meV_per_magnetic_atom": 6.6}, {"order": "spins opposed in 1/4 of the Co–Co pairs at 2.73 Å and none at 11.33 Å", "energy_meV_per_magnetic_atom": 106}, {"order": "spins opposed in 1/4 of the Co–Co pairs at 2.73 Å and all at 11.33 Å", "energy_meV_per_magnetic_atom": 107}, {"order": "spins opposed in all of the Co–Co pairs at 2.73 Å and all at 11.33 Å", "energy_meV_per_magnetic_atom": 174}]}, "ground_state": {"method": "r²SCAN", "program": "dft", "energy_above_hull_meV_per_atom": 23}, "notes_on_the_results": {"notes": ["By their coarse meshes of k-points, the list's energies can be several meV off.", "Spins are parallel out to 11.24 Å, and opposed in all of the Co–Co pairs at 11.33 Å and in none at 11.56 Å. The spins form alternating (001) layers, 11.3 Å apart.", "This is the lowest state found from 11 collinear starts. The list's distances and energies, per Co, are from rougher runs with fewer k-points, on the structure relaxed from parallel spins. With the full k-points, and relaxed only where that promised a gain, this state lies 4.3 meV per Co below parallel spins. Relaxing this order promised next to no gain, so its structure is the one to which the parallel start relaxed. The list leaves out further states, from +140 up."]}}